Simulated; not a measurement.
{"formula": "Cu2AuPSe4", "space_group": "I-42m", "property": "band gap", "method": {"name": "HSE06, without phonons or spin–orbit coupling, but for the values that name the coupling", "program": "dft", "known_error": "In our tests on 80 compounds of Cu or Ag, HSE06 missed the measured gap by 0.35 eV on average, and was usually too narrow."}, "notes": ["The change that spin–orbit coupling makes to the gap is from HSE06 made self-consistent with it.", "The remaining notes are on the crystal's structure and ground state.", "The ground state's two gaps alone don't show whether spin–orbit coupling has inverted the bands."], "values": {"band_gap_eV": 0.74, "gap_type": "direct", "valence_top_at": "Γ", "conduction_bottom_at": "Γ", "least_direct_gap_eV": 0.74, "band_gap_with_spin_orbit_eV": 0.7, "least_direct_gap_with_spin_orbit_eV": 0.7}, "structure": {"cell": {"a": 5.71, "c": 10.594}, "sites": [["Cu", "4d", 0, 0.5, 0.25], ["Au", "2a", 0, 0, 0], ["P", "2b", 0, 0, 0.5], ["Se", "8i", 0.2255, 0.2255, 0.3706]], "relaxed_in": "r²SCAN", "starting_structure": "a calculated one from the Alexandria database"}, "ground_state": {"method": "r²SCAN", "program": "dft", "energy_above_hull_meV_per_atom": 58, "band_gap_eV": 0.08, "band_gap_with_spin_orbit_eV": 0.06, "magnetic_order": "none"}, "run_times": {"this_property": ["HSE06 single point with band energies, 2 runs (8 atoms, 5×5×5 k-mesh): 37 s (bands at 2 k-points) and 42 s (bands at 3 k-points) on 16 vCPUs (AMD EPYC).", "HSE06 single point (8 atoms, 5×5×5 k-mesh): 47 s on 16 vCPUs (AMD EPYC).", "HSE06+SOC single point with band energies, 4 runs (8 atoms, 5×5×5 k-mesh): from 2.8 min (bands at 1 k-point) to 4.3 min (bands at 11 k-points) on 32 vCPUs (AMD EPYC), summing to 16 min.", "Together these used 8.9 vCPU-hours."]}}